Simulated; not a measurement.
{"formula": "Li3NpSn2S6", "space_group": "C2/m", "property": "Mössbauer parameters", "of": {"nucleus": "119Sn"}, "method": {"name": "r²SCAN", "program": "dft", "known_error": "In our tests its isomer shifts missed 27 measured ones by 0.12 mm/s on average, and its splittings were typically a quarter off, and too large for tin(II)."}, "notes": ["The parameters are for atoms at rest. Velocities are for the γ ray of 23.87 keV. The splitting has the sign of eQVzz, for the excited level's tabulated quadrupole moment Q of −132 mb (Stone, IAEA, INDC(NDS)-0833, 2021).", "The hyperfine field rests on the calculated magnetic order, leaves out its orbital and dipolar parts, and isn't given as a value. At Sb in Pd₂MnSb it was 15% too large (Phys. Rev. C 13, OSTI 7362589).", "The isomer shift is against CaSnO₃ or SnO₂, from the density at the nucleus by a straight line that is fitted to the measured shifts of 27 sites. How well it ranks similar crystals hasn't been tested.", "Spin–orbit coupling is left out, which can move the gradients at and beside Np and Sn. In our tests it moved some heavy elements' by next to nothing, and Bi's in Bi₂Se₃ by over half.", "The gradients are those of the magnetic state, whose order, uneven filling of the orbitals or slight distortion can give a site a gradient or an asymmetry that the structure's symmetry forbids.", "The remaining notes are on the crystal's structure and ground state.", "A partly filled 5f shell has several states in r²SCAN, and a calculation can end in one that is up to 0.1 eV per atom above the lowest, with another gap and another ranking of the magnetic orders.", "The ground state's moments on neptunium are the spins alone, without the orbital moments that spin–orbit coupling brings. The real moments on neptunium, and their order, may be quite different, or they may vanish.", "r²SCAN can give a metal moments that are too large, or that the real one lacks, and can choose the wrong order."], "caution": "The crystal's structure or ground state is in some doubt; see the notes after the results.", "structure": {"cell": {"a": 6.884, "b": 11.843, "c": 6.541, "beta": 110.77}, "sites": [["Li", "2a", 0, 0, 0], ["Li", "4g", 0, 0.3281, 0], ["Np", "2d", 0, 0.5, 0.5], ["Sn", "4h", 0, 0.1656, 0.5], ["S", "4i", 0.2637, 0, 0.7509], ["S", "8j", 0.2466, 0.3385, 0.7535]], "relaxed_in": "r²SCAN", "starting_structure": "a calculated one from the Alexandria database"}, "values": {"sites": {"Sn": {"isomer_shift_mm_per_s": 3.44, "quadrupole_splitting_mm_per_s": -0.08, "Vzz_1e21_V_per_m2": 0.9, "asymmetry": 0.39, "Vzz_axis": "along c", "contact_hyperfine_field_T": null}}}, "ground_state": {"method": "r²SCAN", "program": "dft", "energy_above_hull_meV_per_atom": 74, "magnetic_order": "antiferromagnetic", "kind_of_order_is_decided_in_this_method": false}, "notes_on_the_results": {"notes": ["At Sn the calculation gives a contact hyperfine field of size 7.4 T.", "By Löwdin's projections, Sn's valence shell holds 1.75 s and 1.69 p electrons, of which the p orbital along the axis of Vzz holds 0.57 electrons, and the two across it 0.56 each on average. These counts move charge from anions to cations, so they compare only between sites with like neighbours, and to about 0.03 electron. In our tests an imbalance of under 0.2 electron followed the gradient poorly. In a few test crystals an s electron was worth about +3.6 mm/s of shift, and a p electron −0.4.", "The remaining notes are on the crystal's structure and ground state.", "The magnetic order is undecided, since the lowest states are too close to rank with confidence.", "The ground state's Fermi level lies about 0.4 eV below a gap of about 0.3 eV, with 2 holes between them for every 24 atoms. r²SCAN puts the filled 5f levels of neptunium too high and the empty ones too low, which can close a gap."]}, "run_times": {"this_property": ["r²SCAN single point with electric field gradients, 2 runs (24 atoms, spin-polarised): 2.8 min (180 k-points) and 6.9 min (390 k-points) on 16 vCPUs (Intel Xeon).", "r²SCAN single point (24 atoms, 180 k-points, spin-polarised): 77 s on 16 vCPUs (AMD EPYC).", "Together these used 2.9 vCPU-hours."]}}